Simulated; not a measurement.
{"title": "Co-reactant's ligand exchange, on α-cristobalite SiO₂(101) with 4.9 single silanols per nm²: first La(iPrCp)₃ binds at O–H and loses iPrCp as iPrCpH; and in this step H₂O replaces the grafted group's iPrCp with OH, releasing iPrCpH", "sort": "co-reactant's ligand exchange", "process": "Steps of this sort occur in a co-reactant's half-cycle of atomic layer deposition. These molecules and this surface are one of many combinations that were calculated for comparison, and need not be a working process.", "equation": "O–La(iPrCp)₂* + H₂O → O–La(iPrCp)(OH)* + iPrCpH", "notation": "A star marks what is bound to the surface. The atoms before a grafted atom count the surface's hydrogens that its ligands have taken, and it may be bonded to more. iPrCp is isopropylcyclopentadienyl.", "surface": "α-cristobalite SiO₂(101) with 4.9 single silanols per nm², carrying the product of O–H* + La(iPrCp)₃ → O–La(iPrCp)₂* + iPrCpH. Its La atom is bonded to two O and two OH of the face's own", "molecules": ["La(iPrCp)₃, tris(isopropylcyclopentadienyl)lanthanum", "H₂O, water", "iPrCpH, 1-isopropylcyclopentadiene"], "series": [{"series": "on several surfaces: first La(iPrCp)₃ binds at X–H and loses iPrCp as iPrCpH; and in this step H₂O replaces the grafted group's iPrCp with OH, releasing iPrCpH", "what_changes": "the surface", "here": "α-cristobalite SiO₂(101) with 4.9 single silanols per nm²"}, {"series": "on α-cristobalite SiO₂(101) with 4.9 single silanols per nm²: first LaL₃ binds at O–H and loses L as HL; and in this step H₂O replaces the grafted group's L with OH, releasing HL", "what_changes": "the ligand L", "here": "iPrCp"}, {"series": "on α-cristobalite SiO₂(101) with 4.9 single silanols per nm²: first La(iPrCp)₃ binds at O–H and loses iPrCp as iPrCpH; and in this step H₂O replaces the grafted group's iPrCp with OH, releasing iPrCpH, with or without a helper, whose own adsorption counts in energies from the gas", "what_changes": "the helping molecule", "here": "none"}], "method": {"slab": "The slab was cut from the bulk crystal, with two sheets of tetrahedra. Its lowest layers are held at the bulk's places, and their cut bonds are capped with H. Its top was annealed with the learned potential PET-MAD-S 1.6, and r²SCAN+rVV10 then chose among several forms. The cell has r²SCAN+rVV10's own lattice constants. For this record DFT relaxed all but the 40 held atoms of the slab's 150 (LaSi₃₂C₁₆H₃₇O₆₄), in a periodic cell of 12.86 by 12.86 Å at 99° (1.63 nm²) that is 27.5 Å high. Any DFT that went into making the slab beforehand, as for its lattice constants, was done in our DFT code, another plane-wave PAW code.", "dft": "Plane-wave PAW DFT in VASP 6.6.1, with a cutoff of 500 eV, the Γ point alone, Gaussian smearing of 0.01 eV and a dipole correction. Each gas is one molecule in a box, at the same cutoff. The PAW datasets are VASP's C_GW_new, H_GW, La_GW, O_GW_new and Si, whose projectors are applied in real space on slabs. Structures were converged on r²SCAN+rVV10's own forces, to 0.03 eV/Å unless a doubt says otherwise, by our optimiser, in which a learned potential only chooses the next point. Each energy is then a single point from a fresh start, with its total moment held at a whole number. Where a closed shell on a slab had orbitals that polarise easily, or a narrow gap, a start with opposed moments was tried too, and a triplet if that won, if the gap was narrow or, in r²SCAN+rVV10, if one atom had filled and empty levels close together. A molecule with a small gap was tried at other total moments. Other methods began from r²SCAN+rVV10's moments, and on a slab kept an open shell's total. The lowest state is given, and that search can miss a lower one. The values in HSE06-D3(BJ), rev-vdW-DF2 and RPBE are such single points on r²SCAN+rVV10's structures, and not those methods' own minima or saddles. RPBE has no dispersion term, so can put a state that dispersion binds, as it does a large adsorbed molecule, far too high. Short launches in RPBE start each run, seed its spins, and print the charges of r²SCAN+rVV10's orbitals, which they then hold still. Their energies and forces, of which VASP can warn, aren't used.", "search": "Paths were searched with the potential PET-MAD (PET-MAD-S 1.6, learned from r²SCAN without spin), with D3(BJ) added. From 9 choices of reacting atoms it relaxed 204 poses with the bonds half made, tried to climb from 32 of them to saddles, and drove the bonds from 20 other starts, and found 15 paths, repeats included. The choices were of these sorts: at the grafted La, with the molecule's hydrogen going straight to the iPrCp; at the grafted La, with the molecule's proton passed on by an OH bonded to one La and one Si; at the grafted La, with the molecule's proton passed on by an OH bonded to one Si. A second learned potential made 162 further searches for saddles and relaxed 200 poses of the adsorbed gas. The path that is given began as the second potential's proposal. 6 of the lowest paths were then tried in DFT. The record gives one that runs downhill from the gas if there is one, and otherwise the lowest, preferring those without side reactions. Each saddle has a negative curvature in DFT, and was followed down on both sides. A lower path, or another reaction altogether, may exist. Any barrier between the gas and the path's start wasn't searched for in DFT.", "clusters": "A value “on a cluster” is the slab's in HSE06-D3(BJ), plus the named method's less HSE06-D3(BJ)'s on C13H27LaO6Si3, which is cut from each structure around the reacting atoms, with H on its 8 cut bonds. A gas is its own cluster. Those runs are PySCF's, all-electron and scalar-relativistic (X2C), with density fitting and no counterpoise correction. The functionals are in x2c-TZVPPall with added diffuse functions, and the VV10 and rVV10 terms are evaluated on densities that were converged without them. Whatever the cluster leaves out, such as most of a molecule's binding by dispersion, stays the hybrid's. As a test of the cut, the change from r²SCAN+rVV10 to HSE06-D3(BJ) in the barrier differs by 0.08 eV between cluster and slab, or 9% of that value. In six other cases, ωB97M-V's values on a cluster lay a mean 0.07 eV (6%) from its values on the whole slab in our DFT code, mostly binding more, and 0.19 eV (25%) for one adsorption.", "zero_point_terms": "They are harmonic, from the vibrations of 18 atoms at and around the reacting bonds, with all the others held. Each is for r²SCAN+rVV10's own states, and needn't suit a method whose value is between others. None is given for a value whose free molecule isn't wholly among those atoms. DFT's are from central differences of 0.03 Å, which soften the turning of an X–H, so that a free H₂'s or HF's reads up to about 200i cm⁻¹. "}, "known_errors": ["This sort of step missed our check against measurements. Against 4 measured apparent activation energies, of silanes with silica's OH and of water with Al–CH₃, with zero-point terms added, r²SCAN+rVV10 was off by 0.27 eV on average (31% of their mean size), and too low in 2. On the same structures the error was 0.26 eV (30%) in HSE06-D3(BJ), 0.28 eV (33%) in rev-vdW-DF2, 0.48 eV (56%) in RPBE. Of 5 differences over 0.3 eV between those cases, r²SCAN+rVV10 had the right sign in 3, and was off by 0.45 eV (55%) on average. One reference was measured in supercritical CO₂, and one is our slope through two measured rates. No barrier of a metal precursor, or on a nitride, was checked. As a rough test of energies, one molecule's ligand exchanges in r²SCAN+rVV10 released this share of a whole cycle's measured heat, which includes the film's condensation: 72% for Al₂O₃. These checks, and any counts of repeated searches, are from calculations in our DFT code, another code. On our DFT code's structures for 81 cases, VASP's barriers and energies differed from that code's by a mean 0.016 eV in r²SCAN+rVV10 (1.4% of their mean size), by 0.009 eV or less in HSE06-D3(BJ) and RPBE (under 1%), and by 0.031 eV in rev-vdW-DF2 (3%). In the 38 quickest of 64 cases that were repeated whole, r²SCAN+rVV10's values differed by a median 0.013 eV (1%). But three of those searches ended with another path or site, and had values up to fourfold, or 1.5 eV, apart.", "In 97 random steps of this kind, searched with one potential, a second search with twice the tries found a path more than 0.1 eV lower, or one with no barrier, in 16, where barriers averaged 0.9 eV. Three slower ones hadn't ended, and neither search can find a mechanism that wasn't among its routes.", "In our DFT code, a finer k-mesh moved barriers and reaction energies by under 0.01 eV on average (under 1%), and by 0.17 eV at most.", "Energies are electronic ones, extrapolated to no smearing, with no zero-point, thermal or entropy terms and no spin–orbit coupling. They hold for this slab and coverage, and the slab's size wasn't varied for this case."], "doubts": ["Some of these results are doubtful; see the notes after them."], "reacting_bonds": {"site_and_mechanism": "at the grafted La, with the molecule's proton passed on by an OH bonded to one La and one Si", "bonds_to_form": ["La112–O151", "H152–O97", "H108–C137"], "bonds_to_break": ["O151–H152", "O97–H108"], "bonds_free_to_break_or_stay": ["La112–C132", "La112–C133", "La112–C137", "La112–C138", "La112–C139"]}, "outcome": "Three saddles were found on the path. The path's largest rise is from the path's start to the products apart.", "values": [{"quantity": "barrier", "definition": "The energy of saddle 3 less that of the path's start. It's the path's largest rise from a minimum to a later saddle. In RPBE and ωB97M-V on a cluster, another of the path's saddles or minima gives a larger value, which is the one given.", "eV": {"r²SCAN+rVV10": 0.88, "HSE06-D3(BJ)": 0.83, "rev-vdW-DF2": 0.79, "RPBE": 0.79, "ωB97M-V on a cluster": 0.92}, "agreement": "The slab's 3 methods with dispersion span 0.09 eV, or 10% of r²SCAN+rVV10's value.", "zero_point_term_to_add_eV": {"r²SCAN+rVV10": -0.08}}, {"quantity": "saddle's energy from the gas", "definition": "The energy of saddle 3 less that of the reactants apart. It's negative where the saddle lies below the gas's level. In RPBE and ωB97M-V on a cluster, another of the path's saddles or minima gives a larger value, which is the one given.", "eV": {"r²SCAN+rVV10": 0.04, "HSE06-D3(BJ)": 0.03, "rev-vdW-DF2": -0.01, "RPBE": 0.41, "ωB97M-V on a cluster": 0.14}, "agreement": "The slab's 3 methods with dispersion lie on both sides of zero, and span 0.05 eV. RPBE, without dispersion, has the same sign as r²SCAN+rVV10.", "zero_point_term_to_add_eV": {"r²SCAN+rVV10": 0.02}}, {"quantity": "reverse barrier", "definition": "The energy of saddle 1 less that of intermediate 1. It's the largest such rise on the way back from the path's end.", "eV": {"r²SCAN+rVV10": 0.62, "HSE06-D3(BJ)": 0.65, "rev-vdW-DF2": 0.6, "RPBE": 0.75, "ωB97M-V on a cluster": 0.83}, "agreement": "The slab's 3 methods with dispersion span 0.05 eV, or 8% of r²SCAN+rVV10's value.", "zero_point_term_to_add_eV": {"r²SCAN+rVV10": -0.13}}, {"quantity": "largest rise", "definition": "Each method's own largest rise from one state to a later one, between the reactants and the products, among the states that it calculated. In r²SCAN+rVV10 it's from the path's start to the products apart.", "eV": {"r²SCAN+rVV10": 1.28, "HSE06-D3(BJ)": 1.24, "rev-vdW-DF2": 1.11, "RPBE": 0.79, "ωB97M-V on a cluster": 1.22}, "agreement": "The slab's 3 methods with dispersion span 0.17 eV, or 13% of r²SCAN+rVV10's value."}, {"quantity": "adsorption energy", "definition": "The energy of the path's start less that of the reactants apart. It's negative where the gas binds, before it reacts. Only places near the reacting sites were searched.", "eV": {"r²SCAN+rVV10": -0.84, "HSE06-D3(BJ)": -0.8, "rev-vdW-DF2": -0.8, "RPBE": -0.38, "ωB97M-V on a cluster": -0.78}, "agreement": "The slab's 3 methods with dispersion agree on the sign, and span 0.04 eV, or 5% of r²SCAN+rVV10's value. RPBE, without dispersion, has the same sign as r²SCAN+rVV10.", "zero_point_term_to_add_eV": {"r²SCAN+rVV10": 0.1}}, {"quantity": "reaction energy", "definition": "The energy of the products apart less that of the reactants apart. It's negative where the step releases energy. The surface after was relaxed from this path's end, and may not be in its lowest form.", "eV": {"r²SCAN+rVV10": 0.44, "HSE06-D3(BJ)": 0.44, "rev-vdW-DF2": 0.32, "RPBE": -0.51, "ωB97M-V on a cluster": 0.44}, "agreement": "The slab's 3 methods with dispersion agree on the sign, and span 0.12 eV, or 27% of r²SCAN+rVV10's value. RPBE, without dispersion, has the opposite sign to r²SCAN+rVV10."}, {"quantity": "reaction energy before anything leaves", "definition": "The energy of the path's end less that of the reactants apart.", "eV": {"r²SCAN+rVV10": 0.0, "HSE06-D3(BJ)": 0.0, "rev-vdW-DF2": -0.05, "RPBE": 0.06, "ωB97M-V on a cluster": 0.0}, "agreement": "The slab's 3 methods with dispersion span 0.05 eV.", "zero_point_term_to_add_eV": {"r²SCAN+rVV10": 0.04}}, {"quantity": "desorption energy of what leaves", "definition": "The energy of the products apart less that of the path's end. It includes the surface's relaxation afterwards, and no barrier to it was searched for.", "eV": {"r²SCAN+rVV10": 0.44, "HSE06-D3(BJ)": 0.44, "rev-vdW-DF2": 0.37, "RPBE": -0.57, "ωB97M-V on a cluster": 0.44}, "agreement": "The slab's 3 methods with dispersion agree on the sign, and span 0.07 eV, or 16% of r²SCAN+rVV10's value. RPBE, without dispersion, has the opposite sign to r²SCAN+rVV10."}], "rate_constants": {"about": "log₁₀ of rates in s⁻¹ over one saddle at one site, by harmonic transition-state theory. Each takes its method's energies, and r²SCAN+rVV10's quantum vibrations of the atoms that the zero-point terms cover, with those under 50 cm⁻¹ raised to that. The spread is that of the methods with dispersion. It isn't the whole error, since tunnelling, other paths, anharmonic motion and the other atoms' entropy are left out. None is given where a barrier is too low for the theory, or from a molecule that the method binds by under 3kT. They haven't been checked against measurements, and aren't rates of growth or etching.", "tables": [{"of": "From the gas over saddle 3. It's for a free site and an ideal gas at 1 Torr, and holds while adsorbed molecules mostly desorb again. None is given where they would mostly fill the site. In RPBE and ωB97M-V on a cluster another saddle or minimum gives a larger rise, so there the step is probably slower. The products lie above this saddle, so the whole step can be far slower.", "rates": [{"celsius": 100, "log10_per_second": {"r²SCAN+rVV10": 2.8, "HSE06-D3(BJ)": 3.0, "rev-vdW-DF2": 3.4, "RPBE": 2.9, "ωB97M-V on a cluster": 3.1}, "spread_in_decades": 0.6}, {"celsius": 200, "log10_per_second": {"r²SCAN+rVV10": 3.0, "HSE06-D3(BJ)": 3.2, "rev-vdW-DF2": 3.5, "RPBE": 3.1, "ωB97M-V on a cluster": 3.3}, "spread_in_decades": 0.5}, {"celsius": 300, "log10_per_second": {"r²SCAN+rVV10": 3.2, "HSE06-D3(BJ)": 3.3, "rev-vdW-DF2": 3.6, "RPBE": 3.2, "ωB97M-V on a cluster": 3.4}, "spread_in_decades": 0.4}, {"celsius": 400, "log10_per_second": {"r²SCAN+rVV10": 3.3, "HSE06-D3(BJ)": 3.4, "rev-vdW-DF2": 3.7, "RPBE": 3.4, "ωB97M-V on a cluster": 3.5}, "spread_in_decades": 0.4}]}, {"of": "From the path's start over saddle 3. The molecule can desorb instead, so this doesn't rank gases by how readily they react. In RPBE and ωB97M-V on a cluster another saddle or minimum gives a larger rise, so there the step is probably slower. The products lie above this saddle, so the whole step can be far slower.", "rates": [{"celsius": 100, "log10_per_second": {"r²SCAN+rVV10": 3.0, "HSE06-D3(BJ)": 3.6, "rev-vdW-DF2": 4.2, "RPBE": 9.2, "ωB97M-V on a cluster": 4.1}, "spread_in_decades": 1.2}, {"celsius": 200, "log10_per_second": {"r²SCAN+rVV10": 5.4, "HSE06-D3(BJ)": 5.9, "rev-vdW-DF2": 6.4, "RPBE": 10.3, "ωB97M-V on a cluster": 6.3}, "spread_in_decades": 1.0}, {"celsius": 300, "log10_per_second": {"r²SCAN+rVV10": 7.0, "HSE06-D3(BJ)": 7.4, "rev-vdW-DF2": 7.8, "RPBE": 11.1, "ωB97M-V on a cluster": 7.7}, "spread_in_decades": 0.8}, {"celsius": 400, "log10_per_second": {"r²SCAN+rVV10": 8.1, "HSE06-D3(BJ)": 8.4, "rev-vdW-DF2": 8.8, "RPBE": 11.6, "ωB97M-V on a cluster": 8.7}, "spread_in_decades": 0.7}]}, {"of": "Backwards from intermediate 1 over saddle 1. The molecule can desorb instead, so this doesn't rank gases by how readily they react.", "rates": [{"celsius": 100, "log10_per_second": {"r²SCAN+rVV10": 5.9, "HSE06-D3(BJ)": 5.5, "rev-vdW-DF2": 6.2, "RPBE": null, "ωB97M-V on a cluster": 3.0}, "spread_in_decades": 3.2}, {"celsius": 200, "log10_per_second": {"r²SCAN+rVV10": 7.3, "HSE06-D3(BJ)": 7.0, "rev-vdW-DF2": 7.5, "RPBE": null, "ωB97M-V on a cluster": 5.0}, "spread_in_decades": 2.5}, {"celsius": 300, "log10_per_second": {"r²SCAN+rVV10": 8.2, "HSE06-D3(BJ)": 8.0, "rev-vdW-DF2": 8.4, "RPBE": null, "ωB97M-V on a cluster": 6.4}, "spread_in_decades": 2.0}, {"celsius": 400, "log10_per_second": {"r²SCAN+rVV10": 8.9, "HSE06-D3(BJ)": 8.7, "rev-vdW-DF2": 9.0, "RPBE": null, "ωB97M-V on a cluster": 7.3}, "spread_in_decades": 1.7}]}]}, "notes": ["Where two minima follow each other on the path, the saddle between them wasn't located. They can differ in conformation or in bonding.", "A separate search over sites and conformers found no product of this equation alone that lies more than 0.05 eV below this path's.", "HSE06-D3(BJ)'s exact exchange is on VASP's coarser grid (PRECFOCK = Fast). "], "states": {"about": "All of these are r²SCAN+rVV10's, unless a key names another method. An atom's number is its place in the cell, and a bonded neighbour is any atom within about 1.3 times the sum of the covalent radii, which at a saddle can be a mere contact. Energies count from the surface before the step, with any arriving gas far away. An imaginary wavenumber is from DFT's curvature along a direction that the optimiser's model gave, so its size is roughly a lower limit. Stiff vibrations are the harmonic ones above 1300 cm⁻¹, of the atoms around the reacting bonds alone. A slab's gap and edges are those of the whole thin slab at its k-points, surface states and underside included, so they aren't the material's own. Where a molecule has no bound empty level, its LUMO is a state of its box. The dipole is the whole cell's, and is positive where its positive end is on top. Bader's charges are from VASP's smooth valence density, in basins that critic2 found, and in tests lay up to 0.23 e from those of our DFT code (about 6% of Si's, and 10% of H's). Bader's charges are left out where their basins were doubtful, and on a slab with covalent bonds between like atoms, where their signs can mislead. Hirshfeld's are on another scale, and are usually several times smaller. ", "in_order": [{"state": "the surface before the step", "is": "a minimum", "lengths_Å": {"H108–C137": 2.23, "O97–H108": 0.97, "La112–C132": 2.88, "La112–C133": 3.0, "La112–C137": 2.95, "La112–C138": 2.82, "La112–C139": 2.79}, "bonded_neighbours_Å": {"O97": "H108 0.97, Si73 1.64, La112 2.73", "H108": "O97 0.97", "La112": "O104 2.30, O97 2.73, O106 2.91, 10 C at 2.79 to 3.00", "C132": "H140 1.08, C139 1.42, C133 1.42, La112 2.88", "C133": "C137 1.42, C132 1.42, C134 1.51, La112 3.00", "C137": "H148 1.09, C138 1.41, C133 1.42, La112 2.95", "C138": "H149 1.08, C139 1.41, C137 1.41, La112 2.82", "C139": "H150 1.08, C138 1.41, C132 1.42, La112 2.79"}, "gap_eV": {"r²SCAN+rVV10": 3.87, "HSE06-D3(BJ)": 4.52}, "band_edges_from_the_vacuum_eV": {"r²SCAN+rVV10": {"highest_filled": -5.41, "lowest_empty": -1.54}, "HSE06-D3(BJ)": {"highest_filled": -5.82, "lowest_empty": -1.3}}, "dipole_e_Å": -0.05}, {"state": "the arriving gas", "is": "a molecule of H₂O", "lengths_Å": {"O151–H152": 0.96}, "stiff_vibrations_per_cm": [1629, 3778, 3882], "bonded_neighbours_Å": {"O151": "H152 0.96, H153 0.96", "H152": "O151 0.96"}, "bader_charges_e": {"O151": -1.25, "H152": 0.62}, "hirshfeld_charges_e": {"O151": -0.31, "H152": 0.15}, "homo_lumo_gap_eV": {"r²SCAN+rVV10": 7.19, "HSE06-D3(BJ)": 7.95}}, {"state": "the path's start", "is": "a minimum", "energy_eV": -0.84, "lengths_Å": {"La112–O151": 4.49, "H152–O97": 4.45, "H108–C137": 2.36, "O151–H152": 1.0, "O97–H108": 0.97, "La112–C132": 2.9, "La112–C133": 3.0, "La112–C137": 2.93, "La112–C138": 2.81, "La112–C139": 2.81}, "bonded_neighbours_Å": {"O97": "H108 0.97, Si73 1.65, La112 2.73", "H108": "O97 0.97", "La112": "O104 2.36, O97 2.73, O106 2.85, 10 C at 2.80 to 3.00", "C132": "H140 1.08, C139 1.41, C133 1.42, La112 2.90", "C133": "C137 1.42, C132 1.42, C134 1.51, La112 3.00", "C137": "H148 1.09, C138 1.42, C133 1.42, La112 2.93", "C138": "H149 1.08, C139 1.41, C137 1.42, La112 2.81", "C139": "H150 1.08, C138 1.41, C132 1.41, La112 2.81", "O151": "H153 0.96, H152 1.00", "H152": "O151 1.00"}, "gap_eV": {"r²SCAN+rVV10": 3.81, "HSE06-D3(BJ)": 4.66}, "dipole_e_Å": 0.21}, {"state": "saddle 1", "is": "a saddle", "energy_eV": -0.09, "lengths_Å": {"La112–O151": 3.86, "H152–O97": 3.42, "H108–C137": 1.4, "O151–H152": 1.0, "O97–H108": 1.26, "La112–C132": 3.35, "La112–C133": 3.62, "La112–C137": 3.25, "La112–C138": 2.87, "La112–C139": 2.93}, "angles_deg": {"H152–O151–La112": 39, "C132–La112–O151": 93, "C133–La112–O151": 79, "C137–La112–O151": 56, "C138–La112–O151": 53, "C139–La112–O151": 80, "O151–H152–O97": 108, "H108–O97–H152": 70, "O97–H108–C137": 170, "La112–C137–H108": 53}, "imaginary_wavenumber_per_cm": 1093, "bonded_neighbours_Å": {"O97": "Si73 1.61, La112 2.50", "H108": "C137 1.40, La112 2.66", "La112": "O104 2.34, O97 2.50, O106 2.69, O77 2.88, H108 2.66, C119 2.76, C120 2.79, C118 2.83, C113 2.85, C138 2.87, C114 2.90, C139 2.93", "C132": "H140 1.08, C133 1.39, C139 1.43", "C133": "C132 1.39, C137 1.45, C134 1.50", "C137": "H148 1.09, H108 1.40, C133 1.45, C138 1.46", "C138": "H149 1.08, C139 1.38, C137 1.46, La112 2.87", "C139": "H150 1.08, C138 1.38, C132 1.43, La112 2.93", "O151": "H153 0.96, H152 1.00", "H152": "O151 1.00"}, "gap_eV": {"r²SCAN+rVV10": 3.66, "HSE06-D3(BJ)": 4.55}, "dipole_e_Å": 0.18}, {"state": "intermediate 1", "is": "a minimum", "energy_eV": -0.71, "lengths_Å": {"La112–O151": 3.35, "H152–O97": 3.06, "H108–C137": 1.09, "O151–H152": 1.0, "O97–H108": 2.59, "La112–C132": 3.59, "La112–C133": 3.95, "La112–C137": 3.73, "La112–C138": 3.11, "La112–C139": 3.08}, "bonded_neighbours_Å": {"O97": "Si73 1.59, La112 2.31", "H108": "C137 1.09", "La112": "O97 2.31, O104 2.33, O106 2.72, O77 2.88, C119 2.79, C120 2.82, C118 2.88, C113 2.90, C114 2.96, C139 3.08, C138 3.11", "C132": "H140 1.08, C133 1.36, C139 1.46", "C133": "C132 1.36, C134 1.49, C137 1.50", "C137": "H108 1.09, H148 1.10, C138 1.50, C133 1.50", "C138": "H149 1.08, C139 1.36, C137 1.50, La112 3.11", "C139": "H150 1.08, C138 1.36, C132 1.46, La112 3.08", "O151": "H153 0.97, H152 1.00", "H152": "O151 1.00"}, "gap_eV": {"r²SCAN+rVV10": 2.99, "HSE06-D3(BJ)": 3.82}, "dipole_e_Å": 0.4}, {"state": "saddle 2", "is": "a saddle", "energy_eV": -0.49, "lengths_Å": {"La112–O151": 3.39, "H152–O97": 2.24, "H108–C137": 1.1, "O151–H152": 0.97, "O97–H108": 2.44, "La112–C132": 3.93, "La112–C133": 4.25, "La112–C137": 3.79, "La112–C138": 3.07, "La112–C139": 3.21}, "angles_deg": {"H152–O151–La112": 53, "C132–La112–O151": 90, "C133–La112–O151": 75, "C137–La112–O151": 55, "C138–La112–O151": 62, "C139–La112–O151": 87, "O151–H152–O97": 136, "H108–O97–H152": 70, "O97–H108–C137": 128, "La112–C137–H108": 69}, "bonded_neighbours_Å": {"O97": "Si73 1.59, La112 2.33", "H108": "C137 1.10", "La112": "O104 2.26, O97 2.33, O106 2.72, O77 2.88, C119 2.79, C120 2.81, C118 2.88, C113 2.90, C114 2.96, C138 3.07, C139 3.21", "C132": "H140 1.08, C133 1.36, C139 1.46", "C133": "C132 1.36, C134 1.49, C137 1.50", "C137": "H148 1.10, H108 1.10, C138 1.50, C133 1.50", "C138": "H149 1.09, C139 1.36, C137 1.50, La112 3.07", "C139": "H150 1.08, C138 1.36, C132 1.46, La112 3.21", "O151": "H153 0.96, H152 0.97", "H152": "O151 0.97"}, "gap_eV": {"r²SCAN+rVV10": 2.98, "HSE06-D3(BJ)": 3.81}, "dipole_e_Å": 0.43}, {"state": "intermediate 2", "is": "a minimum", "energy_eV": -0.53, "lengths_Å": {"La112–O151": 3.06, "H152–O97": 1.79, "H108–C137": 1.1, "O151–H152": 0.99, "O97–H108": 2.66, "La112–C132": 4.09, "La112–C133": 4.48, "La112–C137": 3.96, "La112–C138": 3.1, "La112–C139": 3.23}}, {"state": "intermediate 3", "is": "a minimum", "energy_eV": -0.61, "lengths_Å": {"La112–O151": 2.67, "H152–O97": 1.86, "H108–C137": 1.1, "O151–H152": 0.98, "O97–H108": 3.08, "La112–C132": 4.24, "La112–C133": 4.64, "La112–C137": 4.05, "La112–C138": 3.1, "La112–C139": 3.28}}, {"state": "saddle 3", "is": "a saddle", "energy_eV": 0.04, "lengths_Å": {"La112–O151": 2.15, "H152–O97": 0.97, "H108–C137": 1.1, "O151–H152": 2.88, "O97–H108": 3.74, "La112–C132": 4.15, "La112–C133": 4.58, "La112–C137": 4.21, "La112–C138": 3.42, "La112–C139": 3.4}, "angles_deg": {"H152–O151–La112": 73, "C132–La112–O151": 80, "C133–La112–O151": 63, "C137–La112–O151": 49, "C138–La112–O151": 60, "C139–La112–O151": 81, "O151–H152–O97": 96, "H108–O97–H152": 24, "O97–H108–C137": 99, "La112–C137–H108": 73}, "bonded_neighbours_Å": {"O97": "H152 0.97, Si73 1.65, La112 2.77", "H108": "C137 1.10", "La112": "O151 2.15, O104 2.31, O97 2.77, O106 2.92, C120 2.79, C119 2.83, C113 2.87, C118 2.93, C114 2.98", "C132": "H140 1.08, C133 1.36, C139 1.46", "C133": "C132 1.36, C134 1.50, C137 1.51", "C137": "H108 1.10, H148 1.10, C138 1.49, C133 1.51", "C138": "H149 1.08, C139 1.35, C137 1.49", "C139": "H150 1.08, C138 1.35, C132 1.46", "O151": "H153 0.96, La112 2.15", "H152": "O97 0.97"}, "gap_eV": {"r²SCAN+rVV10": 3.4, "HSE06-D3(BJ)": 4.22}, "dipole_e_Å": 0.05}, {"state": "the path's end", "is": "a minimum", "energy_eV": 0.0, "lengths_Å": {"La112–O151": 2.14, "H152–O97": 0.98, "H108–C137": 1.1, "O151–H152": 3.58, "O97–H108": 3.48, "La112–C132": 4.08, "La112–C133": 4.48, "La112–C137": 4.07, "La112–C138": 3.29, "La112–C139": 3.31}, "bonded_neighbours_Å": {"O97": "H152 0.98, Si73 1.65, La112 2.81", "H108": "C137 1.10", "La112": "O151 2.14, O104 2.31, O97 2.81, O106 3.02, C120 2.79, C119 2.82, C113 2.87, C118 2.92, C114 2.98", "C132": "H140 1.08, C133 1.36, C139 1.46", "C133": "C132 1.36, C134 1.50, C137 1.51", "C137": "H148 1.10, H108 1.10, C138 1.49, C133 1.51", "C138": "H149 1.08, C139 1.35, C137 1.49", "C139": "H150 1.08, C138 1.35, C132 1.46", "O151": "H153 0.96, La112 2.14", "H152": "O97 0.98"}, "gap_eV": {"r²SCAN+rVV10": 3.21, "HSE06-D3(BJ)": 4.04}, "dipole_e_Å": 0.12}, {"state": "the surface after the step", "is": "a minimum", "lengths_Å": {"La112–O151": 2.24, "H152–O97": 1.0, "O151–H152": 1.67}, "stiff_vibrations_per_cm": [3019, 3862], "bonded_neighbours_Å": {"O97": "H152 1.00, Si73 1.62, La112 2.69", "La112": "O151 2.24, O104 2.30, O97 2.69, O106 2.75, O77 2.90, H152 2.66, C120 2.80, C119 2.82, C113 2.82, C118 2.85, C114 2.87", "O151": "H153 0.96, La112 2.24", "H152": "O97 1.00, La112 2.66"}, "gap_eV": {"r²SCAN+rVV10": 3.95, "HSE06-D3(BJ)": 4.6}, "band_edges_from_the_vacuum_eV": {"r²SCAN+rVV10": {"highest_filled": -5.44, "lowest_empty": -1.49}, "HSE06-D3(BJ)": {"highest_filled": -5.88, "lowest_empty": -1.27}}, "dipole_e_Å": 0.0}, {"state": "the leaving gas", "is": "a molecule of C₈H₁₂", "lengths_Å": {"H108–C137": 1.1}, "bonded_neighbours_Å": {"H108": "C137 1.10", "C132": "H140 1.08, C133 1.35, C139 1.46", "C133": "C132 1.35, C134 1.50, C137 1.50", "C137": "H108 1.10, H148 1.10, C138 1.50, C133 1.50", "C138": "H149 1.08, C139 1.35, C137 1.50", "C139": "H150 1.08, C138 1.35, C132 1.46"}, "hirshfeld_charges_e": {"H108": 0.05, "C132": -0.07, "C133": 0.0, "C137": -0.07, "C138": -0.06, "C139": -0.06}, "homo_lumo_gap_eV": {"r²SCAN+rVV10": 3.96, "HSE06-D3(BJ)": 4.77}}]}, "structures": {"about": "Positions in Å of the reacting groups and the atoms that hold them, with the vacuum along +z. The slab is periodic in its plane, so two bonded atoms may be printed a cell apart. The minima and saddles are r²SCAN+rVV10's.", "the path's start": "Si73 4.95 7.46 12.25; O97 5.16 8.25 13.68; H108 4.63 7.92 14.42; La112 6.42 9.98 15.37; C132 5.79 8.17 17.55; C133 4.79 7.78 16.62; C134 4.57 6.38 16.09; C135 5.88 5.66 15.74; C136 3.76 5.56 17.10; C137 3.92 8.89 16.45; C138 4.36 9.93 17.29; C139 5.51 9.48 17.98; H140 6.58 7.54 17.92; H141 3.95 6.43 15.18; H142 6.49 5.54 16.64; H143 6.46 6.21 15.00; H144 5.67 4.67 15.33; H145 2.81 6.05 17.33; H146 3.55 4.56 16.70; H147 4.32 5.45 18.03; H148 3.04 8.92 15.82; H149 3.90 10.90 17.42; H150 6.06 10.04 18.72; O151 2.79 12.63 15.27; H152 3.66 12.22 14.99; H153 2.68 12.44 16.21", "saddle 1": "Si73 4.92 7.48 12.43; O97 5.16 8.22 13.84; H108 4.60 8.00 14.95; La112 6.53 9.80 15.19; C132 6.14 7.17 17.22; C133 5.09 6.73 16.43; C134 4.88 5.38 15.82; C135 6.12 4.49 15.87; C136 3.69 4.67 16.49; C137 4.17 7.83 16.27; C138 4.64 8.89 17.15; C139 5.84 8.48 17.71; H140 7.02 6.59 17.49; H141 4.61 5.53 14.76; H142 6.40 4.28 16.90; H143 6.98 4.96 15.37; H144 5.92 3.54 15.37; H145 2.78 5.27 16.41; H146 3.51 3.70 16.02; H147 3.90 4.51 17.55; H148 3.11 7.67 16.07; H149 4.11 9.82 17.37; H150 6.44 9.04 18.41; O151 2.81 10.80 15.46; H152 3.64 11.06 14.99; H153 2.82 9.84 15.43", "saddle 2": "Si73 4.92 7.52 12.46; O97 5.11 8.23 13.87; H108 3.85 7.30 15.74; La112 6.33 9.76 15.12; C132 6.40 6.40 17.15; C133 5.23 5.95 16.65; C134 4.89 4.62 16.07; C135 6.12 3.74 15.86; C136 3.85 3.90 16.94; C137 4.22 7.06 16.74; C138 4.97 8.19 17.38; C139 6.23 7.77 17.63; H140 7.33 5.84 17.21; H141 4.43 4.80 15.09; H142 6.59 3.49 16.81; H143 6.87 4.23 15.23; H144 5.83 2.81 15.37; H145 2.94 4.49 17.05; H146 3.59 2.95 16.48; H147 4.26 3.71 17.94; H148 3.34 6.77 17.35; H149 4.52 9.13 17.68; H150 7.00 8.34 18.13; O151 2.94 9.80 15.26; H152 3.49 9.64 14.47; H153 2.46 8.97 15.38", "saddle 3": "Si73 4.91 7.46 12.40; O97 5.14 8.04 13.93; H108 4.49 7.13 17.50; La112 6.27 10.08 15.43; C132 7.13 6.10 16.24; C133 5.91 5.68 16.67; C134 5.16 4.45 16.25; C135 6.11 3.38 15.70; C136 4.30 3.88 17.37; C137 5.45 6.65 17.73; C138 6.55 7.65 17.82; C139 7.52 7.31 16.95; H140 7.74 5.58 15.51; H141 4.47 4.73 15.43; H142 6.81 3.07 16.47; H143 6.69 3.74 14.85; H144 5.54 2.51 15.37; H145 3.57 4.61 17.74; H146 3.75 3.01 17.01; H147 4.92 3.56 18.21; H148 5.30 6.13 18.69; H149 6.55 8.49 18.51; H150 8.47 7.82 16.82; O151 4.56 9.54 16.62; H152 4.88 7.46 14.66; H153 3.81 9.69 17.21", "the path's end": "Si73 4.93 7.47 12.45; O97 5.22 7.96 14.00; H108 4.32 7.30 17.29; La112 6.21 10.14 15.48; C132 6.97 6.18 16.13; C133 5.73 5.80 16.52; C134 4.98 4.57 16.08; C135 5.95 3.45 15.69; C136 3.99 4.08 17.14; C137 5.25 6.78 17.57; C138 6.39 7.73 17.72; C139 7.38 7.37 16.88; H140 7.60 5.65 15.43; H141 4.39 4.82 15.19; H142 6.57 3.18 16.55; H143 6.61 3.74 14.88; H144 5.39 2.57 15.37; H145 3.26 4.85 17.40; H146 3.46 3.21 16.77; H147 4.52 3.79 18.06; H148 5.04 6.26 18.51; H149 6.39 8.56 18.42; H150 8.35 7.85 16.79; O151 4.56 9.91 16.82; H152 5.44 7.23 14.61; H153 3.95 10.19 17.51"}, "notes_on_the_results": {"doubts": ["Another proposed path, which might be lower, came to nothing in DFT. It reacted in another way first.", "At saddle 3 none of the step's own bonds is clearly forming or breaking: each is either well beyond a bond's length or little changed by the unstable mode, in which H152 moves most. So it's either a very loose saddle or that of another motion on the way, such as a group's turning. Values that rest on it are this path's, and a better path may lie lower."]}, "run_times": ["search for the lowest product with the learned potential PET-MAD and D3(BJ), 2 runs (153 to 170 atoms): 527 to 698 s each on 16 vCPUs (Intel Xeon).", "first guesses at the step's saddles with the learned potential PET-MAD and D3(BJ), 2 runs (153 to 170 atoms): 576 to 633 s each on 16 vCPUs (Intel Xeon).", "relaxations with a learned potential, and not DFT, 3 runs (133 to 153 atoms): 35 to 71 s each on one shared H100.", "checks of the proposed structures with the learned potential PET-MAD and D3(BJ), 3 runs (153 to 170 atoms): 128 to 469 s each on 8 vCPUs (AMD EPYC, Intel Xeon).", "search for the step's paths with the learned potential PET-MAD and D3(BJ) (153 atoms): 10,834 s on 16 vCPUs (AMD EPYC).", "searches for saddles and their ends with a learned potential, and not DFT, 3 runs (153 atoms): 17 to 545 s each on one shared H100.", "single points of a molecule or a capped cluster in HSE06-D3(BJ), ωB97M-V, r²SCAN+rVV10, in a triple-zeta basis, in PySCF, 7 runs (47 to 50 atoms): 715 to 870 s each on 32 vCPUs (AMD EPYC, Intel Xeon).", "single points of a molecule or a capped cluster in HSE06-D3(BJ), ωB97M-V, r²SCAN+rVV10, in a triple-zeta basis, in PySCF, 2 runs (3 to 20 atoms): 15 to 108 s each on 8 vCPUs (AMD EPYC, Intel Xeon).", "single points of a molecule or a capped cluster in HSE06-D3(BJ), ωB97M-V, r²SCAN+rVV10, in a triple-zeta basis, in PySCF (30 atoms): 529 s on 16 vCPUs (AMD EPYC)."]}